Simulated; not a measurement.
{"formula": "La3PtAg", "space_group": "C2/m", "property": "relaxed structure and formation energy", "method": {"name": "r²SCAN", "program": "dft", "known_error": "On alloys and other crystals with few anions or none in our tests, it missed measured formation enthalpies by 0.05 eV per atom and volumes by 1.5% on average. Its competing phases and elements may have used any of our builds. Put on one zero, their energies agreed within 0.13 meV per atom in nine of ten, but about one magnetic run in fifty ended in another state."}, "notes": ["A learned potential took the relaxation's first steps, and DFT finished it. No distortion of lower symmetry was looked for, except any that an order of spins or orbitals brings, so the crystal may be unstable against one.", "The values with spin–orbit coupling rest on a further run, with no atom moved and the spins started along c. All the others leave it out.", "The hull is built from a list of measured and predicted phases of these elements, in the same method. Most of those were relaxed by a learned potential and then loosely by DFT, which in a few left the potential's cell as it was.", "In our tests the cohesive energies of 22 transition metals missed by 0.4 eV per atom on average, and a compound carries its elements' errors in proportion.", "The states at the Fermi level are averaged over about 0.1 eV.", "A label such as La1 counts that element's sites, in the structure's order.", "The formation energy is relative to double hcp La, fcc Pt and fcc Ag.", "Our list of phases has no other structure of this formula, so none was compared."], "caution": "Some of these results are doubtful; see the notes after them.", "values": {"formation_energy_eV_per_atom": -0.597, "energy_above_hull_meV_per_atom": 63, "cohesive_energy_eV_per_atom": 4.67, "band_gap_eV": 0.0, "states_at_fermi_level_per_eV_per_atom": 0.79, "unenhanced_sommerfeld_coefficient_mJ_per_K2_per_mol_of_atoms": 1.86, "density_g_per_cm3": 8.02, "volume_Å3_per_atom": 29.79, "magnetic_order": "ferromagnetic", "kind_of_order_is_decided_in_this_method": false, "net_moment_μB_per_formula_unit": 0.13, "formation_energy_with_spin_orbit_eV_per_atom": -0.588, "band_gap_with_spin_orbit_eV": 0.0, "dimensions_of_bonding": 3, "is_polar": false, "nearest_neighbours_Å": {"Ag–Ag": 2.86, "La–Pt": 2.9, "La–Ag": 3.1}, "neighbours": {"La1": "4 Pt (2 at 3.12 and 2 at 3.13 Å) and 7 La at 3.44 to 3.79 Å", "La2": "2 Pt at 2.90 Å (90° apart), 3 Ag (2 at 3.26 and 1 at 3.59 Å) and 1 La at 3.79 Å", "La3": "3 Ag (2 at 3.10 and 1 at 3.45 Å), 2 Pt at 3.23 and 3.98 Å and 4 La (2 at 3.77 and 2 at 3.78 Å)", "Pt": "8 La (7 at 2.90 to 3.23 and 1 at 3.98 Å) and 1 Pt at 3.23 Å", "Ag": "2 Ag at 2.86 Å and 6 La at 3.10 to 3.59 Å"}, "lowest_mixture_of_other_formulas": [{"formula": "La7Pt3", "space_group": "P6_3mc", "share_of_atoms": 0.5, "formation_energy_eV_per_atom": -0.844, "structure_is_from": "the Materials Project"}, {"formula": "LaAg", "space_group": "Pnma", "share_of_atoms": 0.3, "formation_energy_eV_per_atom": -0.268, "structure_is_by_analogy": true}, {"formula": "La2PtAg", "space_group": "P2_1/m", "share_of_atoms": 0.2, "formation_energy_eV_per_atom": -0.792, "structure_is_by_analogy": true}], "energy_above_that_mixture_meV_per_atom": 63}, "structure": {"cell": {"a": 21.114, "b": 4.113, "c": 6.919, "beta": 97.46}, "sites": [["La", "4i", 0.0081, 0, 0.2504], ["La", "4i", 0.1732, 0, 0.0901], ["La", "4i", 0.3746, 0, 0.4152], ["Pt", "4i", 0.4232, 0, 0.991], ["Ag", "4i", 0.2365, 0, 0.6323]], "relaxed_in": "r²SCAN", "before_relaxation": {"source": "a calculated one from the Alexandria database", "space_group": "C2/m", "cell": {"a": 21.204, "b": 4.131, "c": 6.844, "beta": 97.18}, "sites": [["La", "4i", 0.0088, 0, 0.2523], ["La", "4i", 0.1736, 0, 0.0889], ["La", "4i", 0.376, 0, 0.4139], ["Pt", "4i", 0.4232, 0, 0.9907], ["Ag", "4i", 0.2355, 0, 0.6345]]}}, "notes_on_the_results": {"notes": ["The magnetic order is undecided, since the lowest states are too close to rank with confidence. DFT often gives a metal weak moments that the real one lacks, so this one's may not be real.", "Its states at the Fermi level have no value with spin–orbit coupling, since the ground state and the further runs with it and without it don't all have the same net moment, which may or may not be the coupling's doing."]}, "run_times": {"relaxation_and_ground_state": ["The learned potential PET-MAD, first guess at the structure, which DFT may not use (10 atoms): 10 s on 4 vCPUs (Intel Xeon).", "r²SCAN single point, 2 runs (10 atoms): 19 s (135 k-points, light settings) and 57 s (36 k-points, spin-polarised) on 4 vCPUs.", "r²SCAN single point, 12 runs: from 11 s (10 atoms, 288 k-points) to 1.7 min (20 atoms, 100 k-points, spin-polarised, light settings) on 16 vCPUs (AMD EPYC), summing to 8.2 min.", "r²SCAN relaxation, 3 runs (10 atoms): from 22 s (144 k-points, 6 steps) to 2.5 min (144 k-points, spin-polarised, 8 steps) on 16 vCPUs (AMD EPYC), summing to 3.4 min.", "r²SCAN single point with band energies (10 atoms, 288 k-points, bands at 233 k-points, spin-polarised): 2.1 min on 16 vCPUs (AMD EPYC).", "r²SCAN single point with density of states (10 atoms, 100 k-points, 800-point k-mesh for the density of states, spin-polarised): 47 s on 16 vCPUs (AMD EPYC).", "r²SCAN+SOC single point with density of states (10 atoms, 100 k-points, 800-point k-mesh for the density of states): 3.8 min on 16 vCPUs (AMD EPYC).", "Together these used 5.0 vCPU-hours."]}}